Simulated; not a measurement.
{"formula": "LaSc4Ga5", "space_group": "P4/mmm", "property": "plasma frequency and Fermi velocity", "method": {"name": "r²SCAN", "program": "The DFT code and BoltzTraP2 26.3.1", "known_error": "In our tests on 28 metals, its plasma frequencies missed the measured ones by 13% in the median and were mostly too high, most of all in the magnets Fe and FeSn, at 1.7 and 2.6 times the measured."}, "notes": ["BoltzTraP2 interpolated the bands from 275 irreducible k-points. The sums over the Fermi surface are at 300 K, without spin–orbit coupling. The plasma frequency is Drude's, unscreened. All electrons are taken to have one mean free path λ, which isn't calculated. Correlations that make electrons heavier are left out."], "structure": {"cell": {"a": 3.439, "c": 17}, "sites": [["La", "1a", 0, 0, 0], ["Sc", "2g", 0, 0, 0.2164], ["Sc", "2g", 0, 0, 0.4054], ["Ga", "1d", 0.5, 0.5, 0.5], ["Ga", "2h", 0.5, 0.5, 0.1255], ["Ga", "2h", 0.5, 0.5, 0.3109]], "relaxed_in": "r²SCAN", "starting_structure": "a calculated one from the Alexandria database"}, "values": {"plasma_frequency_eV": 3.28, "rms_fermi_velocity_1e5_m_per_s": 4.46, "resistivity_times_mean_free_path_1e-16_ohm_m2": 22.4, "lowest_plasma_frequency_eV": 1.68, "highest_plasma_frequency_eV": 3.84, "resistivity_times_mean_free_path_along_best_axis_1e-16_ohm_m2": 16.5, "resistivity_times_mean_free_path_along_worst_axis_1e-16_ohm_m2": 81.8}, "ground_state": {"method": "r²SCAN", "program": "dft", "energy_above_hull_meV_per_atom": 78, "magnetic_order": "none"}, "notes_on_the_results": {"notes": ["The plasma frequency is 3.84 eV in the ab plane and 1.68 along c, with a root mean square of 3.28. On their own k-mesh, these sums have 0.42 states per eV and atom at the Fermi level.", "The resistivity times λ is 16.5 × 10⁻¹⁶ Ω m² in the ab plane and 81.8 along c, with a harmonic mean of 22.4."]}, "run_times": {"this_property": ["r²SCAN single point with band energies (10 atoms, 256 k-points, bands at 56 k-points): 18 s on 4 vCPUs (Intel Xeon).", "r²SCAN single point with band energies, 4 runs (10 atoms, 256 k-points): from 11 s (bands at 126 k-points) to 25 s (bands at 320 k-points) on 16 vCPUs (Intel Xeon), summing to 72 s.", "BoltzTraP2, band interpolation and Boltzmann transport, 3 runs (10 atoms, 10 bands): from 6 s (126 irreducible k-points) to 9 s (56 irreducible k-points) on 4 vCPUs (AMD EPYC), summing to 22 s.", "Together these used 22 vCPU-minutes."]}}